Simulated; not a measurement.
{"formula": "TaCo5", "space_group": "Cmmm", "property": "Bader charges", "method": {"name": "r²SCAN, with Bader's analysis of the density", "program": "our DFT code", "known_error": "In our tests on over 100 crystals, our DFT code's and VASP's mean charges of an element differed by 0.01 e in the median, and by about 0.3 e at most, in perchlorates, where our DFT code's match a calculation with all the electrons."}, "notes": ["Sites are numbered by element in the order of the structure's list, and are given only where an element's atoms differ by 0.05 e or more.", "A Bader charge is not an oxidation state: in a salt it's usually smaller, and in an alloy it also counts how the atoms share the space.", "Our own script averages the atoms' charges, and gives any maximum of the density on a bond between two like atoms of a non-metal or metalloid to those atoms.", "Electrons between the atoms, as in an electride, count as an atom's unless the density has a maximum there.", "The values leave out spin–orbit coupling.", "The remaining notes are on the crystal's structure and ground state.", "r²SCAN puts the magnetic metals Cr, Fe and Co too low in energy beside many of their compounds, so one that has been made can seem unstable, most of all where that element is among its competing phases.", "r²SCAN can give a metal moments that are too large, or that the real one lacks, and can choose the wrong order."], "values": {"mean_charges_e": {"Ta": 1.21, "Co": -0.24}, "charges_of_unlike_sites_e": {"Co1": -0.5, "Co2": -0.15, "Co3": -0.21}, "mean_basin_volumes_Å3": {"Ta": 12.7, "Co": 11.4}}, "structure": {"cell": {"a": 3.558, "b": 10.997, "c": 3.574}, "sites": [["Ta", "2a", 0, 0, 0], ["Co", "2c", 0.5, 0, 0.5], ["Co", "4i", 0, 0.3246, 0], ["Co", "4j", 0, 0.1747, 0.5]], "relaxed_in": "r²SCAN", "starting_structure": "a calculated one from the Alexandria database"}, "ground_state": {"method": "r²SCAN", "program": "our DFT code", "energy_above_hull_meV_per_atom": 62, "magnetic_order": "ferromagnetic"}, "run_times": {"this_property": ["Our DFT code, r²SCAN single point with Bader charges (6 atoms, 1,344 k-points, spin-polarised): 1.7 min on 4 vCPUs (AMD EPYC)."]}}